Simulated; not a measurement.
{"formula": "CuTeSe4", "space_group": "P2/c", "property": "relaxed structure and formation energy", "method": {"name": "r²SCAN+rVV10", "program": "dft"}, "notes": ["A learned potential took the relaxation's first steps, and DFT finished it. No distortion of lower symmetry was looked for, except any that an order of spins or orbitals brings, so the crystal may be unstable against one.", "The values with spin–orbit coupling rest on a further run, with no atom moved. All the others leave it out.", "The hull is built from a list of measured and predicted phases of these elements, in the same method. Most of those were relaxed by a learned potential and then loosely by DFT, which in a few left the potential's cell as it was.", "In our tests the cohesive energies of 22 transition metals missed by 0.4 eV per atom on average, and a compound carries its elements' errors in proportion.", "The states at the Fermi level are averaged over about 0.1 eV.", "A label such as Se1 counts that element's sites, in the structure's order.", "The formation energy is relative to fcc Cu, trigonal Te and trigonal Se.", "Our list of phases has no other structure of this formula, so none was compared."], "values": {"formation_energy_eV_per_atom": 0.039, "energy_above_hull_meV_per_atom": 120, "cohesive_energy_eV_per_atom": 2.87, "band_gap_eV": 0.0, "states_at_fermi_level_per_eV_per_atom": 0.45, "unenhanced_sommerfeld_coefficient_mJ_per_K2_per_mol_of_atoms": 1.06, "density_g_per_cm3": 5.54, "volume_Å3_per_atom": 25.32, "magnetic_order": "none", "formation_energy_with_spin_orbit_eV_per_atom": 0.038, "band_gap_with_spin_orbit_eV": 0.0, "states_at_fermi_level_with_spin_orbit_per_eV_per_atom": 0.43, "dimensions_of_bonding": 3, "is_polar": false, "nearest_neighbours_Å": {"Se–Se": 2.35, "Cu–Se": 2.38, "Te–Se": 2.81}, "neighbours": {"Cu": "4 Se (2 at 2.38 and 2 at 2.40 Å) [CuSe₄, with angles of 95, 101, 110 and 130°]", "Te": "4 Se (2 at 2.81 and 2 at 2.84 Å)", "Se1": "1 Se at 2.35 Å, 1 Cu at 2.38 Å (Se–Se–Cu 98°) and 1 Te at 2.81 Å", "Se2": "1 Cu at 2.40 Å, 1 Se at 2.43 Å (Cu–Se–Se 93°) and 1 Te at 2.84 Å"}, "lowest_mixture_of_other_formulas": [{"formula": "CuSe2", "space_group": "Pnnm", "share_of_atoms": 0.5, "formation_energy_eV_per_atom": -0.147, "structure_is_from": "the Materials Project"}, {"formula": "TeSe2", "space_group": "C2", "share_of_atoms": 0.5, "formation_energy_eV_per_atom": -0.014, "structure_is_from": "the Materials Project"}], "energy_above_that_mixture_meV_per_atom": 120}, "structure": {"cell": {"a": 5.216, "b": 7.686, "c": 8.012, "beta": 108.9}, "sites": [["Cu", "2e", 0, 0.2449, 0.25], ["Te", "2f", 0.5, 0.7122, 0.25], ["Se", "4g", 0.1964, 0.4235, 0.0806], ["Se", "4g", 0.2141, 0.0467, 0.4859]], "relaxed_in": "r²SCAN+rVV10", "before_relaxation": {"source": "a calculated one from the Alexandria database", "space_group": "P2/c", "cell": {"a": 5.167, "b": 7.869, "c": 8.247, "beta": 108.41}, "sites": [["Cu", "2e", 0, 0.2486, 0.25], ["Te", "2f", 0.5, 0.7106, 0.25], ["Se", "4g", 0.199, 0.4257, 0.0814], ["Se", "4g", 0.216, 0.0549, 0.4852]]}}, "notes_on_the_results": {"notes": ["Through its 4 Se, Cu shares corners with 4 Te. Through its 4 Se, Te shares corners with 4 Cu.", "No lower state came from starting with parallel spins."], "on_the_method": {"known_error": "On compounds with a large volume per atom in our tests, it missed measured formation enthalpies by 0.06 eV per atom and volumes by 1.7% on average. Its competing phases and elements may have used any of our builds. Put on one zero, their energies agreed within 0.13 meV per atom in nine of ten, but about one magnetic run in fifty ended in another state."}}, "run_times": {"relaxation_and_ground_state": ["The learned potential PET-MAD, first guess at the structure, which DFT may not use (12 atoms): 14 s on 4 vCPUs (AMD EPYC).", "r²SCAN+rVV10 single point (12 atoms, 36 k-points, spin-polarised): 22 s on 4 vCPUs (AMD EPYC).", "r²SCAN+rVV10 single point, 4 runs (12 atoms): from 9 s (120 k-points, light settings) to 21 s (300 k-points) on 16 vCPUs (AMD EPYC), summing to 58 s.", "r²SCAN+rVV10 relaxation (12 atoms, 144 k-points, 8 steps): 29 s on 16 vCPUs (AMD EPYC).", "r²SCAN+rVV10 single point with band energies (12 atoms, 144 k-points, bands at 220 k-points): 23 s on 16 vCPUs (AMD EPYC).", "r²SCAN+rVV10 single point with density of states (12 atoms, 60 k-points, 480-point k-mesh for the density of states): 17 s on 16 vCPUs (AMD EPYC).", "r²SCAN+rVV10+SOC single point with density of states (12 atoms, 60 k-points, 480-point k-mesh for the density of states): 59 s on 16 vCPUs (AMD EPYC).", "Together these used 52 vCPU-minutes."]}}